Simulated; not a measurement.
{"formula": "K2O", "space_group": "Fm-3m", "property": "relaxed structure and ground state", "method": {"name": "AM05", "program": "VASP 6.6.1", "in_general": "The crystal is relaxed with density functional theory in VASP, a plane-wave PAW code, using AM05, a GGA functional, with spin. DFT starts from a learned potential's guess (PET-MAD or PET-OMat) where that lies near the starting structure, and from the starting structure too where the guess goes far. A few collinear magnetic orders are tried wherever a moment survives, and the relaxation keeps the starting symmetry unless such an order lowers it. All this is at 0 K, for perfectly ordered crystals, without zero-point energy, spin–orbit coupling, a Hubbard U or long-range dispersion forces. VASP gives the energies, forces and stresses, and our own optimiser moves the atoms and the cell, with the stress corrected for the finite cutoff."}, "structure": {"cell": {"a": 6.394}, "sites": [["K", "8c", 0.25, 0.25, 0.25], ["O", "4a", 0, 0, 0]], "relaxed_in": "AM05", "starting_structure": "a measured one from the Crystallography Open Database", "before_relaxation": {"space_group": "Fm-3m", "cell": {"a": 6.436}, "sites": [["K", "8c", 0.25, 0.25, 0.25], ["O", "4a", 0, 0, 0]]}}, "values": {"volume_Å3_per_atom": 21.78, "density_g_per_cm3": 2.39, "band_gap_eV": 1.95, "least_direct_gap_eV": 2.45, "magnetic_order": "none"}, "measured": ["Measured at an unlisted temperature: a = 6.436 Å (Zintl et al., Zeitschrift für Elektrochemie und angewandte physikalische Chemie 40, 588, 1934; COD 1010878). Cells that old were often given in kX units, and so may be 0.2% too short. The relaxed volume is 1.9% smaller."], "notes_on_the_results": {"notes": ["Relaxed K₂O: space group Fm-3m, 3 atoms in the primitive cell, 21.78 Å³ per atom, 2.39 g/cm³", "Neighbours: K has 4 O at 2.77 Å [KO₄ tetrahedron]. O has 8 K at 2.77 Å [OK₈ cube]. The shortest K–K distance is 3.20 Å.", "Elemental O couldn't be calculated in AM05, so there is no formation energy.", "Magnetism: no moments survive from a start with parallel spins.", "Band gap (AM05): 1.95 eV, indirect, from X to Γ. The least direct gap is 2.45 eV, at Γ."]}, "run_times": {"this_calculation": ["VASP, AM05 single point, 2 runs (3 atoms): 11 s (4×4×4 k-mesh, spin-polarised, light settings) and 18 s (7×7×7 k-mesh) on 16 vCPUs.", "The learned potential PET-OMat, finite-difference Hessian to precondition DFT's relaxation (3 atoms): 11 s on 4 vCPUs (Intel Xeon).", "VASP, AM05 relaxation (3 atoms, 4×4×4 k-mesh, 3 steps): 41 s on 16 vCPUs (AMD EPYC).", "VASP, AM05 single point with band energies (3 atoms, 5×5×5 k-mesh, bands at 75 k-points): 25 s on 16 vCPUs (AMD EPYC).", "Together these used 26 vCPU-minutes."]}}